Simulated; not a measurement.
{"formula": "Sc2Pd2Ga3Al", "space_group": "Cm", "property": "electric field gradients and quadrupole couplings", "method": {"name": "r²SCAN", "program": "our DFT code", "known_error": "In our tests on 74 crystals, 83 quadrupole couplings of various elements lay typically 10% from the measured ones, and within 25% four times in five, though small ones can be far off."}, "notes": ["The gradients are for atoms at rest. Vzz is the tensor's principal value of largest size. A coupling is the size of eQVzz/h, for the isotope's tabulated quadrupole moment Q (Stone, IAEA, INDC(NDS)-0833, 2021). A site's number counts its element's sites in the structure's order."], "caution": "Some of these results are doubtful; see the notes after them.", "values": {"sites": {"Sc1": {"Vzz_1e21_V_per_m2": -2.05, "asymmetry": 0.79, "isotope": "45Sc", "quadrupole_coupling_size_MHz": 10.9, "highest_NQR_line_MHz": 2.18}, "Sc2": {"Vzz_1e21_V_per_m2": 1.83, "asymmetry": 0.67, "isotope": "45Sc", "quadrupole_coupling_size_MHz": 9.73, "highest_NQR_line_MHz": 1.99}, "Pd1": {"Vzz_1e21_V_per_m2": 4.08, "asymmetry": 0.41, "isotope": "105Pd", "quadrupole_coupling_size_MHz": 65.1, "highest_NQR_line_MHz": 18.9}, "Pd2": {"Vzz_1e21_V_per_m2": 4.48, "asymmetry": 0.19, "isotope": "105Pd", "quadrupole_coupling_size_MHz": 71.6, "highest_NQR_line_MHz": 21.3}, "Ga1": {"Vzz_1e21_V_per_m2": 3.71, "asymmetry": 0.27, "isotope": "69Ga", "quadrupole_coupling_size_MHz": 15.3, "highest_NQR_line_MHz": 7.75}, "Ga2": {"Vzz_1e21_V_per_m2": 2.59, "asymmetry": 0.22, "isotope": "69Ga", "quadrupole_coupling_size_MHz": 10.7, "highest_NQR_line_MHz": 5.39}, "Ga3": {"Vzz_1e21_V_per_m2": 4.32, "asymmetry": 0.26, "isotope": "69Ga", "quadrupole_coupling_size_MHz": 17.8, "highest_NQR_line_MHz": 9.02}, "Al": {"Vzz_1e21_V_per_m2": 1.38, "asymmetry": 0.32, "Vzz_axis": "along a", "isotope": "27Al", "quadrupole_coupling_size_MHz": 4.89, "highest_NQR_line_MHz": 1.44}}}, "structure": {"cell": {"a": 9.777, "b": 4.234, "c": 6.521, "beta": 90.33}, "sites": [["Sc", "2a", 0, 0, 0], ["Sc", "2a", 0.1626, 0, 0.5065], ["Pd", "2a", 0.2834, 0, 0.0002], ["Pd", "2a", 0.8762, 0, 0.5025], ["Ga", "2a", 0.453, 0, 0.7003], ["Ga", "2a", 0.4534, 0, 0.2993], ["Ga", "2a", 0.7085, 0, 0.7992], ["Al", "2a", 0.7165, 0, 0.1985]], "relaxed_in": "r²SCAN", "starting_structure": "a calculated one from the Open Quantum Materials Database"}, "ground_state": {"method": "r²SCAN", "program": "our DFT code", "energy_above_hull_meV_per_atom": 44, "magnetic_order": "none"}, "notes_on_the_results": {"notes": ["By Löwdin's projections, Al's p orbital along the axis of Vzz holds 0.73 electrons, and the two across it 0.83 each on average. These counts move charge from anions to cations, so they compare only between sites with like neighbours, and to about 0.03 electron. In our tests an imbalance of under 0.2 electron followed the gradient poorly.", "The gradient at Pd1 and Pd2 is what is left of large parts that cancel. In our repeats of gradients over 0.3 × 10²¹ V/m² that passed our other checks, our DFT code's and VASP's sizes differed by over a quarter at 3 of 36 sites of Pd and 12 of 55 of Pt.", "At Sc1, Sc2, Pd1, Pd2, Ga1, Ga2 and Ga3, a coarser mesh of k-points may change the gradient by up to a quarter, or by 0.04 × 10²¹ V/m² where it is small."]}, "run_times": {"this_property": ["Our DFT code, r²SCAN single point with electric field gradients, 2 runs (8 atoms): 29 s (1,350 k-points) and 54 s (3,000 k-points) on 16 vCPUs (AMD EPYC).", "Our DFT code, r²SCAN single point (8 atoms, 648 k-points): 22 s on 16 vCPUs (AMD EPYC).", "Together these used 28 vCPU-minutes."]}}